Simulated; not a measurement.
{"formula": "Mn2TiF8", "space_group": "C2/m", "property": "relaxed structure and formation energy", "method": {"name": "r²SCAN+U (U = 1.7 eV on Mn and 1.4 eV on Ti)", "program": "dft", "known_error": "On oxides and halides with a U in our tests, it missed measured formation enthalpies by 0.03 eV per atom and volumes by 1% on average. Its competing phases and elements may have used any of our builds. Put on one zero, their energies agreed within 0.13 meV per atom in nine of ten, but about one magnetic run in fifty ended in another state."}, "notes": ["The hull is built from a list of measured and predicted phases of these elements, in the same method. Most of those were relaxed by a learned potential and then loosely by DFT, which in a few left the potential's cell as it was.", "The energies of the metals with a U, and of O₂, F₂ and Cl₂, each have a shift that is fitted to measured formation enthalpies.", "In our tests on fluorides of Cr and Co, the method favoured the metal's higher valence by about 0.2 eV per metal atom, which bears on the energy above the hull.", "A label such as F1 counts that element's sites, in the structure's order.", "The formation energy is relative to Mn's fitted energy, Ti's fitted energy and F₂'s fitted energy.", "Our list of phases has no other structure of this formula, so none was compared.", "Its gap is called direct or indirect in the zone of the magnetic cell, which is twice as large as the crystal's primitive cell and folds its bands.", "In our tests on five chlorides and bromides, the gap in r²SCAN with a U was up to 1.5 eV too narrow. We have tested no fluoride, whose gap may be several eV too narrow.", "r²SCAN+U can choose the wrong magnetic order, or give one to a crystal that really has none."], "values": {"formation_energy_eV_per_atom": -3.245, "energy_above_hull_meV_per_atom": 42, "band_gap_eV": 2.54, "gap_is_direct": false, "least_direct_gap_eV": 2.56, "density_g_per_cm3": 3.87, "volume_Å3_per_atom": 12.07, "magnetic_order": "antiferromagnetic", "kind_of_order_is_decided_in_this_method": true, "net_moment_μB_per_formula_unit": 0.0, "dimensions_of_bonding": 3, "is_polar": false, "nearest_neighbours_Å": {"Ti–F": 1.85, "Mn–F": 2.09}, "neighbours": {"Mn": "8 F (6 at 2.09 to 2.33 and 2 at 2.76 Å) [distorted MnF₈ triangular dodecahedron]", "Ti": "6 F (2 at 1.85 and 4 at 1.89 Å) [TiF₆ octahedron]", "F1": "1 Ti at 1.85 Å and 1 Mn at 2.10 Å (Ti–F–Mn 155°)", "F2": "3 Mn (1 at 2.09, 1 at 2.15 and 1 at 2.33 Å)", "F3": "1 Ti at 1.89 Å and 2 Mn at 2.16 and 2.76 Å"}, "shortest_distances_of_other_pairs_Å": {"Mn–Mn": 3.31, "Mn–Ti": 3.75}, "lowest_mixture_of_other_formulas": [{"formula": "MnTiF6", "space_group": "R-3", "share_of_atoms": 0.727, "formation_energy_eV_per_atom": -3.412, "structure_is_from": "our own calculations"}, {"formula": "MnF2", "space_group": "P4_2/mnm", "share_of_atoms": 0.273, "formation_energy_eV_per_atom": -2.953, "structure_is_from": "the Materials Project"}], "energy_above_that_mixture_meV_per_atom": 42}, "structure": {"cell": {"a": 9.044, "b": 6.912, "c": 4.392, "beta": 104.69}, "sites": [["Mn", "4i", 0.3549, 0, 0.666], ["Ti", "2a", 0, 0, 0], ["F", "4i", 0.137, 0, 0.751], ["F", "4i", 0.4063, 0, 0.214], ["F", "8j", 0.1225, 0.1927, 0.247]], "relaxed_in": "r²SCAN+U (U = 1.7 eV on Mn and 1.4 eV on Ti)", "before_relaxation": {"source": "a calculated one from the Alexandria database", "space_group": "C2/m", "cell": {"a": 9.282, "b": 7.009, "c": 4.428, "beta": 101.08}, "sites": [["Mn", "4i", 0.3634, 0, 0.6941], ["Ti", "2a", 0, 0, 0], ["F", "4i", 0.1442, 0, 0.7555], ["F", "4i", 0.4038, 0, 0.2251], ["F", "8j", 0.1109, 0.1938, 0.2406]]}}, "notes_on_the_results": {"notes": ["DFT reaches this structure both by itself and after a learned potential has taken the relaxation's first steps. No distortion of lower symmetry was looked for, except any that an order of spins or orbitals brings, so the crystal may be unstable against one.", "Through its 8 F, Mn shares edges with 4 Mn and 1 Ti, and corners with 2 Mn and 3 Ti. Through its 6 F, Ti shares edges with 2 Mn, and corners with 6 Mn.", "Occupations of the d shells' natural orbitals, out of 1 for each spin, with U = 1.7 eV on Mn and 1.4 eV on Ti: Mn, majority 1.00 × 3, 0.99 × 2 and minority 0.06, 0.05, 0.03, 0.02 × 2; Ti, 0.26, 0.25, 0.16 × 2, 0.15 in both spins."]}, "run_times": {"relaxation_and_ground_state": ["The learned potential PET-OMat, first guess at the structure, which DFT may not use (11 atoms): 10 s on 4 vCPUs (AMD EPYC).", "r²SCAN+U single point, 12 runs (spin-polarised): from 10 s (11 atoms, 80 k-points, light settings) to 21 s (22 atoms, 40 k-points, light settings) on 4 vCPUs (AMD EPYC), summing to 3.0 min.", "r²SCAN+U single point, 6 runs (spin-polarised): from 7 s (22 atoms, 40 k-points, light settings) to 18 s (22 atoms, 144 k-points) on 16 vCPUs (AMD EPYC), summing to 63 s.", "r²SCAN+U relaxation, 3 runs (11 atoms, spin-polarised): from 7 s (80 k-points, 2 steps) to 14 s (72 k-points, 10 steps) on 16 vCPUs (AMD EPYC), summing to 30 s.", "r²SCAN+U single point with band energies, 2 runs (22 atoms, 144 k-points, spin-polarised): 19 s (bands at 25 k-points) and 26 s (bands at 76 k-points) on 16 vCPUs (AMD EPYC).", "Together these used 49 vCPU-minutes."]}}